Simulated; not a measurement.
{"formula": "Co3Ge7", "space_group": "Im-3m", "property": "Bader charges", "method": {"name": "r²SCAN, with Bader's analysis of the density", "program": "our DFT code", "known_error": "In our tests on over 100 crystals, our DFT code's and VASP's mean charges of an element differed by 0.01 e in the median, and by about 0.3 e at most, in perchlorates, where our DFT code's match a calculation with all the electrons."}, "notes": ["A Bader charge is not an oxidation state: in a salt it's usually smaller, and in an alloy it also counts how the atoms share the space.", "Our own script averages the atoms' charges, and gives any maximum of the density on a bond between two like atoms of a non-metal or metalloid to those atoms.", "Electrons between the atoms, as in an electride, count as an atom's unless the density has a maximum there.", "The remaining notes are on the crystal's structure and ground state.", "r²SCAN puts the magnetic metals Cr, Fe and Co too low in energy beside many of their compounds, so one that has been made can seem unstable, most of all where that element is among its competing phases."], "structure": {"cell": {"a": 8.319}, "sites": [["Co", "12e", 0.3444, 0, 0], ["Ge", "12d", 0.25, 0, 0.5], ["Ge", "16f", 0.1647, 0.1647, 0.1647]], "relaxed_in": "r²SCAN", "starting_structure": "a calculated one from the Alexandria database"}, "values": {"mean_charges_e": {"Co": -0.35, "Ge": 0.15}, "mean_basin_volumes_Å3": {"Co": 12.0, "Ge": 15.4}}, "ground_state": {"method": "r²SCAN", "program": "our DFT code", "energy_above_hull_meV_per_atom": 102, "magnetic_order": "none"}, "run_times": {"this_property": ["Our DFT code, r²SCAN single point with Bader charges (20 atoms, 7×7×7 k-mesh): 50 s on 4 vCPUs (AMD EPYC)."]}}